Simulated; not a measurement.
{"title": "Selective deposition: RuO₄ [ruthenium tetroxide] on a layer of the inhibitor Hhfac [hexafluoroacetylacetone (enol)] on bare Ru(0001)", "layer": {"each_molecule_binds_by": "Hhfac → C₅HO₂F₆* + ½ H₂", "molecules_in_the_full_cell": 4, "molecules_per_nm2": 2.5, "note": "The layer is taken as given here, whether or not it would form and last at a process's temperature."}, "notation": "A star marks what is bound to the surface, and an inhibitor's group is written as its formula in square brackets.", "series": [{"series": "Selective deposition: RuO₄ [ruthenium tetroxide] on a layer of Hhfac [hexafluoroacetylacetone (enol)] on each surface", "what_changes": "the surface"}, {"series": "Selective deposition: each precursor on a layer of Hhfac [hexafluoroacetylacetone (enol)] on bare Ru(0001)", "what_changes": "the precursor"}, {"series": "Selective deposition: RuO₄ [ruthenium tetroxide] on a layer of each inhibitor on bare Ru(0001)", "what_changes": "the inhibitor"}], "method": {"slab": "The slab was cut from the bulk crystal, with 4 atomic layers. The lowest 2 are held at the bulk's places. Its pattern was then repeated in a wider cell. Learned potentials proposed the layer's packing. For this record DFT relaxed all but the 50 held atoms of the slab's 156 (Ru₁₀₀C₂₀H₄O₈F₂₄), in a periodic cell of 13.49 by 13.49 Å at 120° (1.57 nm²) that is 27.5 Å high. Those atoms and that height are the full layer's.", "dft": "Plane-wave PAW DFT, with a cutoff of 570 eV (around which the plane waves fade out), a 2×2 mesh of k-points shifted from Γ by 0.5 and 0.5 of a step, Gaussian smearing of 0.2 eV and a dipole correction. Each gas is one molecule in a box, at the same cutoff. Structures were converged on r²SCAN+rVV10's own forces, to 0.05 eV/Å, or at worst 0.1, unless a doubt says otherwise, by our optimiser, in which a learned potential only chooses the next point. Each energy is then a single point with a search for lower electronic states, magnetic ones included. The values in optB88-vdW and rev-vdW-DF2 are such single points on r²SCAN+rVV10's structures, and not those methods' own minima or saddles.", "search": "The structures were proposed by the potential PET-MAD (PET-MAD-S 1.6, learned from r²SCAN without spin), with D3(BJ) added. For binding, the whole precursor was dropped on the layer from up to 32 starts, and the lowest were briefly annealed with the layer. A reaction's own start counts as bound too, unless the potential's way in to it has a hump that would hinder it. A lower start behind such a hump is noted, or listed as a reaction if it binds by over 1.8 eV. Each search's energies count from the lowest, in DFT, of a few forms of the layer alone, among them any lower one that it had itself made. These reactions were searched, unless a note says otherwise: the sort that is fastest on the clean face and up to two others, at the roomiest places that the layer leaves, and the likeliest of a few sorts of attack on the inhibitor. For each, the precursor was lowered into the layer from up to 32 starts, held with its bonds half made, and annealed. The lowest structures were climbed to saddles, or scanned along those bonds. Where the top was low, the precursor was also drawn back out by stages, to look for a higher point on its way in. DFT then converged the best path's top and its products, but didn't follow the path between them. A saddle has a negative curvature in DFT along the reacting bonds, and may have soft unstable motions besides. Where none was reached, the top is a structure that springs held, without the springs' energy, which can lie above or below the true saddle. Where the way in has a top too, the values are for the one whose free energy at 500 K is estimated to be higher, and each rate takes whichever is higher by its own method and temperature. A second learned potential also annealed some of the best structures, and its structure is used where DFT found that clearly lower. A lower pose or path, or another reaction altogether, may exist.", "warnings": "The optimiser's points go through the program's interface for dynamics, which can warn of a trajectory's energy whenever the search jumps to an unrelated structure. A real change of electronic state at a given structure shows against its single point, and is then listed as a doubt.", "states": "All of these are r²SCAN+rVV10's, unless a key names another method. An atom's number is its place in the cell, and a bonded neighbour is any atom within about 1.3 times the sum of the covalent radii, which at a saddle can be a mere contact. Energies count from the surface before the step, with any arriving gas far away. Atoms' moments are Hirshfeld's. The dipole is the whole cell's, and is positive where its positive end is on top. The room above a site is the mean distance to the inhibitors' nearest heavy atom from points 1.5, 3 and 4.5 Å above it, each counted up to 6 Å. Positions are those of the precursor and the atoms that hold it, with the vacuum along +z.", "rates": "Rates are by transition-state theory, from each named method's energies on r²SCAN+rVV10's structures, with a value for each temperature. The spread is the range of the methods' logarithms. rev-vdW-DF2 and optB88-vdW are close kin, so their agreement shows little. Gases are ideal, with their translation, rigid rotation, symmetry number and spin. Vibrations from the clean face are r²SCAN+rVV10's harmonic ones for the same sort of state without the inhibitor, so they leave out any entropy that crowding takes. Estimated vibrations come from a rule of ours, which turns a gas's rigid motions into soft vibrations and is fitted to calculated ones, so their prefactors are only typical ones. On 919 calculated states, most of them outside that fit, it misses the free energy's thermal part by 12% on average (about 13-fold in a rate at 280 °C), and by far more with bulky ligands, so it's shifted to match a like calculated state where there is one. Every site is taken to cover 0.2 nm², to match the calculated one, to ignore its neighbours and to trap each molecule that strikes it while it's empty. Desorption follows from that by detailed balance. “At once” marks a constant over kT/h, about 10¹³ s⁻¹, where this theory fails and no spread is given. A reaction's rate is how fast an unreacted site is converted for good, if that were its only reaction. A product can fall back until its by-product leaves, or until a further step uses it up, which is assumed to take a second. Only the time that a site spends unreacted is counted, unless a reaction's note says otherwise, so a rate can exceed that step's. The rate includes the wait for a molecule, so it can't exceed the collisions, and methods that all reach that limit may still differ on the barrier. Tunnelling, other conformers and a weakly bound molecule's free gliding are left out, so the spread isn't the whole error. These are single steps on an ideal face, and not rates of growth. An unbonded top on the way in has a loose molecule's estimate, plus 0.14 eV at 500 K, which is the mean excess of six such tops' own vibrations on oxides."}, "known_errors": ["This method's transition states missed our check against measurements: r²SCAN+rVV10 put 18 of 19, mostly of small molecules on silicon and metals, lower against the gas than experiments do, and was off by 0.38 eV on average (76% of their mean size, or 3.7 decades in a rate at 250 °C), and rev-vdW-DF2 by 0.30 eV (59%). A second check judged r²SCAN+rVV10's mean errors by pass marks that we fixed beforehand. Its measurements are mostly of small molecules, and its desorptions mostly of weakly bound ones, near 200 K. The 55 free-energy barriers to desorption from metals were 22% off, mostly too high, which passes, but is no better than guessing one value for all (rev-vdW-DF2 was 30% off, mostly too low, and misses). Without Au and Ag r²SCAN+rVV10's error is 32%, which would miss. The 31 on bare oxides and graphite were 18% off, which passes (rev-vdW-DF2 was 29% off, and misses). The 20 prefactors of desorption were 1.5 decades off, mostly too high, which only just passes, but is no better than guessing one value for all. The 16 free-energy barriers to a first reaction on metals were 26% off, mostly too low, which misses (rev-vdW-DF2 was 26% off, mostly too low, and misses). The 14 free-energy barriers to a layer's decomposition on metals were 51% off, mostly too high, which misses, and is no better than guessing one value for all (rev-vdW-DF2 was 50% off, and misses). The worst was four times too high, in a perfect layer that left its fragments no free site, and 3 more layers gave no value. The 10 chances that a precursor reacts at a collision were 4.2 decades off, too high in 8, which misses, and is no better than guessing one value for all (rev-vdW-DF2 was 4.0 decades off, too high in 8, and misses). About half of those references are our estimates from the dose that saturates a face, whereas the calculation is for its best site. The 12 chances that H₂ or CH₄ reacts at a collision with a metal were 1.6 decades off, too high in 12, which passes (rev-vdW-DF2 was 1.0 decades off, too high in 10, and passes). The 43 full layers' densities were 27% off, which misses. On metals the outcome was right for 42 of 43 molecules that react on heating, and 18 of 27 that leave whole, which misses. Another 5 of its slowest cases hadn't ended. No rate was checked for a precursor of Mo, Ru or Hf, on a native oxide, or for any precursor on a layer.", "The layer is one packing in a small periodic cell, on an ideal slab, and a missing molecule repeats in every cell. A real layer has a range of gaps, and boundaries and dirt, and can spread aside to make room. A co-reactant can also change it, as by hydrolysing a silane's remaining ligands. So these numbers don't say whether a real film grows. No barrier in a layer has been checked against a measurement.", "Forty cases on layers were searched again, from another seed and with twice the effort. In r²SCAN+rVV10, 76 bound states moved by 0.06 eV on average (5% of the binding), and three were lower by 0.2 to 0.9 eV. 126 reactions' tops moved by 0.15 eV (13% of their mean distance from the gas's level): 12 were lower by 0.2 to 1.3 eV, and 14 higher by 0.2 to 1.0. So the fastest rate at 250 °C moved over a hundredfold on 17 of 75 faces. Both searches share their potentials and their rules for sites, and can miss the same path.", "Outside the rates, energies are electronic ones, extrapolated to no smearing, with no zero-point, thermal or entropy terms and no spin–orbit coupling. They hold for this slab and coverage, and the slab's size wasn't varied for this case.", "These are calculated steps on ideal slabs, and no forecast of whether or where a film grows, even where the methods agree. A rule that we built on such steps called 22 of 50 published cases of selective deposition rightly (44%), where always saying “no selectivity” gets 25."], "on_the_full_layer": {"the_layer_alone": {"room_above_the_roomiest_site_Å": 1.6, "work_function_eV": 5.46, "dipole_e_Å": -0.32}, "binding": {"value": {"quantity": "adsorption energy of the whole precursor, which is negative where it binds", "eV": {"r²SCAN+rVV10": -0.4, "optB88-vdW": -0.38, "rev-vdW-DF2": -0.23}, "agreement": "The slab's 3 methods with dispersion agree on the sign, and span 0.17 eV, or 42% of r²SCAN+rVV10's value."}, "held_by": "no bond or hydrogen bond, going by distances", "shortest_distances_Å": {"its Ru to an inhibitor's F": 3.27}, "height_of_its_Ru_above_the_undisturbed_layer's_highest_heavy_atom_Å": 1.0, "bader_charge_of_the_bound_molecule_e": -0.14, "notes_on_the_results": {"doubts": ["The whole precursor binds more strongly once it has entered between the inhibitors, which is listed as a reaction."]}}, "reactions": [{"sort": "scission of its Ru–O bond", "equation": "RuO₄ → RuO₃* + O*, where the product has changes beyond this equation (1 more O parted from the Ru)"}, {"sort": "an attack across one of the inhibitor's π bonds", "equation": "[C₅HF₆O₂]* + RuO₄ → [C₅HF₆O₂]O₂RuO₂*", "outcome": "DFT converged a saddle, which in the learned potential leads from the whole precursor to the products. On the way in between the inhibitors, the potential found no hump that lay above both its own top of the reaction and a level 1.1 eV under the gas.", "values": [{"quantity": "energy of the saddle, from the layer and the gas apart", "eV": {"r²SCAN+rVV10": 0.45, "optB88-vdW": 0.58, "rev-vdW-DF2": 0.79}, "agreement": "The slab's 3 methods with dispersion agree on the sign, and span 0.34 eV, or 76% of r²SCAN+rVV10's value."}, {"quantity": "barrier, from the bound precursor to the saddle", "eV": {"r²SCAN+rVV10": 0.84, "optB88-vdW": 0.96, "rev-vdW-DF2": 1.03}, "agreement": "The slab's 3 methods with dispersion span 0.19 eV, or 23% of r²SCAN+rVV10's value."}, {"quantity": "reaction energy with all the products on the surface, from the layer and the gas apart", "eV": {"r²SCAN+rVV10": -0.59, "optB88-vdW": -0.3, "rev-vdW-DF2": -0.09}, "agreement": "The slab's 3 methods with dispersion agree on the sign, and span 0.50 eV, or 85% of r²SCAN+rVV10's value."}], "states": [{"state": "the reaction's top", "energy_eV": 0.45, "lengths_Å": {"C103–O158": 2.4, "C104–O159": 1.47}, "height_of_its_Ru_above_the_undisturbed_layer's_highest_heavy_atom_Å": 0.2, "bonded_neighbours_Å": {"C103": "H114 1.09, C102 1.46, C104 1.52", "C104": "O105 1.35, O159 1.47, C103 1.52, C106 1.59", "O158": "Ru157 1.75", "O159": "C104 1.47, Ru157 1.86"}, "bader_charges_e": {"C103": -0.12, "C104": 1.14, "O158": -0.65, "O159": -0.88}, "moments_muB": {"cell": 0.51, "C103": -0.06, "C104": 0.0, "O158": 0.26, "O159": 0.01}, "work_function_eV": 5.81, "dipole_e_Å": -0.63}]}, {"sort": "the whole precursor's entry between the inhibitors, to bind there", "equation": "RuO₄ → RuO₄*, between the inhibitors"}], "rates": {"celsius": [150, 250, 350], "gas_pressure_Pa": 10, "log10_collisions_with_a_site_per_second": [4.3, 4.3, 4.2], "the_whole_molecule": {"vibrations": "estimated", "entropy_of_adsorption_J_per_mol_K_at_250_C_and_1_bar": -141, "desorption": {"log10_prefactor_per_second_at_250_C": 15.4, "arrhenius_activation_energy_eV_at_250_C": {"r²SCAN+rVV10": 0.28, "optB88-vdW": 0.27}, "log10_rate_constant_per_second": {"r²SCAN+rVV10": [12.0, 12.7, 13.1], "rev-vdW-DF2": ["at once", "at once", "at once"], "optB88-vdW": [12.2, 12.8, "at once"]}}, "log10_share_of_sites_taken_if_it_did_not_react": {"r²SCAN+rVV10": [-7.7, -8.4, -8.9], "rev-vdW-DF2": [-9.6, -10.0, -10.2], "optB88-vdW": [-7.9, -8.6, -9.0], "spread": [1.9, 1.6, 1.3]}}, "reactions": [{"equation": "RuO₄ → RuO₃* + O*, where the product has changes beyond this equation (1 more O parted from the Ru)"}, {"equation": "[C₅HF₆O₂]* + RuO₄ → [C₅HF₆O₂]O₂RuO₂*, where the inhibitor's group is in square brackets", "note": "By r²SCAN+rVV10 at 250 °C its product mostly falls back, so its rate rests on the assumed further step, and would be higher if that is quicker.", "vibrations": "estimated", "over_its_transition_state_from_the_bound_molecule": {"log10_prefactor_per_second_at_250_C": 10.9, "log10_rate_constant_per_second": {"r²SCAN+rVV10": [1.4, 3.2, 4.5], "rev-vdW-DF2": [-0.8, 1.5, 3.0], "optB88-vdW": [0.0, 2.1, 3.5], "spread": [2.2, 1.7, 1.5]}}, "log10_rate_per_site_per_second_if_it_were_the_only_reaction": {"r²SCAN+rVV10": [-6.6, -7.7, -8.6], "rev-vdW-DF2": [-12.4, -12.6, -12.7], "optB88-vdW": [-9.9, -10.5, -10.9], "spread": [5.8, 4.9, 4.1]}}, {"equation": "RuO₄ → RuO₄*, between the inhibitors"}]}}, "on_the_layer_with_one_molecule_missing": {"the_layer_alone": {"room_above_the_roomiest_site_Å": 3.2, "work_function_eV": 5.6, "dipole_e_Å": -0.43}, "binding": {"value": {"quantity": "adsorption energy of the whole precursor, which is negative where it binds", "eV": {"r²SCAN+rVV10": -4.66, "optB88-vdW": -4.07, "rev-vdW-DF2": -4.0}, "agreement": "The slab's 3 methods with dispersion agree on the sign, and span 0.66 eV, or 14% of r²SCAN+rVV10's value."}, "held_by": "bonding of its O to the face's Ru and bonding of its Ru to the face's Ru", "shortest_distances_Å": {"its O to the face's Ru": 1.87}, "height_of_its_Ru_above_the_undisturbed_layer's_highest_heavy_atom_Å": -1.8, "bader_charge_of_the_bound_molecule_e": -1.29}, "reactions": [{"sort": "scission of its Ru–O bond", "equation": "RuO₄ → RuO₃* + O*"}], "not_searched": ["No further reaction was searched, since in the learned potential the precursor reacts freely with the face itself."], "note_on_the_rates": "The bound precursor hardly leaves at these temperatures, so its metal is taken up however slowly it then reacts.", "rates": {"celsius": [150, 250, 350], "gas_pressure_Pa": 10, "log10_collisions_with_a_site_per_second": [4.3, 4.3, 4.2], "the_whole_molecule": {"vibrations": "estimated", "entropy_of_adsorption_J_per_mol_K_at_250_C_and_1_bar": -185, "desorption": {"log10_prefactor_per_second_at_250_C": 17.7, "arrhenius_activation_energy_eV_at_250_C": {"r²SCAN+rVV10": 4.64, "rev-vdW-DF2": 3.98, "optB88-vdW": 4.05}, "log10_rate_constant_per_second": {"r²SCAN+rVV10": [-37.6, -27.0, -19.8], "rev-vdW-DF2": [-29.7, -20.6, -14.5], "optB88-vdW": [-30.6, -21.3, -15.1], "spread": [7.9, 6.4, 5.3]}}, "log10_share_of_sites_taken_if_it_did_not_react": {"r²SCAN+rVV10": [0.0, 0.0, 0.0], "rev-vdW-DF2": [0.0, 0.0, 0.0], "optB88-vdW": [0.0, 0.0, 0.0], "spread": [0.0, 0.0, 0.0]}}, "reactions": [{"equation": "RuO₄ → RuO₃* + O*"}]}}, "run_times": ["annealing of the layer with the learned potential PET-MAD and D3(BJ), 2 runs (142 to 156 atoms): 578 to 711 s each on 16 vCPUs (AMD EPYC).", "search for the precursor's poses on the layer with the learned potential PET-MAD and D3(BJ), 2 runs (147 to 161 atoms): 575 to 657 s each on 16 vCPUs (AMD EPYC).", "search for the precursor's reaction in the layer with the learned potential PET-MAD and D3(BJ), 3 runs (147 to 161 atoms): 2,309 to 3,886 s each on 16 vCPUs (AMD EPYC, Intel Xeon).", "r²SCAN+rVV10 relaxation of a molecule in the DFT code, with the learned potential PET-MAD choosing the steps (5 atoms): 20 s on 8 vCPUs (AMD EPYC).", "r²SCAN+rVV10 single point of a molecule in the DFT code, with a search for lower electronic states (5 atoms): 37 s on 8 vCPUs (AMD EPYC).", "r²SCAN+rVV10 relaxation, with the learned potential PET-MAD choosing the steps, 10 runs (142 to 161 atoms): 91 to 2,074 s each on 16 vCPUs (AMD EPYC, Intel Xeon).", "anneals by molecular dynamics, and relaxations with a learned potential, and not DFT, 6 runs (147 to 161 atoms): 74 to 200 s each on one shared H100.", "a run of the DFT code that needed more memory, 10 runs (156 to 161 atoms): 749 to 4,124 s each on 16 vCPUs (AMD EPYC, Intel Xeon).", "r²SCAN+rVV10 single point, with a search for lower electronic states, 7 runs (161 atoms): 1,037 to 4,386 s each on 32 vCPUs (AMD EPYC, Intel Xeon).", "r²SCAN+rVV10 single point, with a search for lower electronic states, 7 runs (142 to 161 atoms): 1,523 to 8,425 s each on 16 vCPUs (AMD EPYC, Intel Xeon).", "r²SCAN+rVV10 held relaxation, with the learned potential PET-MAD choosing the steps (161 atoms): 1,091 s on 16 vCPUs (Intel Xeon).", "r²SCAN+rVV10 search for a saddle in the DFT code, with the learned potential PET-MAD choosing the steps, 6 runs (147 to 161 atoms): 672 to 8,138 s each on 16 vCPUs (AMD EPYC, Intel Xeon).", "r²SCAN+rVV10 search for a saddle in the DFT code, with the learned potential PET-MAD choosing the steps, 2 runs (161 atoms): 6,343 to 7,633 s each on 32 vCPUs (AMD EPYC, Intel Xeon).", "rev-vdW-DF2 single point, with a search for lower electronic states, 6 runs (156 to 161 atoms): 447 to 1,540 s each on 32 vCPUs (AMD EPYC, Intel Xeon).", "optB88-vdW single point, with a search for lower electronic states, 9 runs (142 to 161 atoms): 754 to 5,250 s each on 16 vCPUs (AMD EPYC, Intel Xeon).", "rev-vdW-DF2 single point of a molecule in the DFT code, with a search for lower electronic states (5 atoms): 24 s on 8 vCPUs (Intel Xeon).", "optB88-vdW single point of a molecule in the DFT code, with a search for lower electronic states (5 atoms): 24 s on 8 vCPUs (Intel Xeon).", "rev-vdW-DF2 single point, with a search for lower electronic states, 6 runs (142 to 161 atoms): 1,829 to 4,252 s each on 16 vCPUs (AMD EPYC, Intel Xeon).", "optB88-vdW single point, with a search for lower electronic states, 3 runs (161 atoms): 480 to 2,387 s each on 32 vCPUs (AMD EPYC, Intel Xeon)."]}